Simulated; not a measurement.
{"formula": "Sm2Zn17", "space_group": "P6_3/mmc", "property": "plasma frequency and Fermi velocity", "method": {"name": "r²SCAN", "program": "Our DFT code and BoltzTraP2 26.3.1", "known_error": "In our tests on 28 metals, its plasma frequencies missed the measured ones by 13% in the median and were mostly too high, most of all in the magnets Fe and FeSn, at 1.7 and 2.6 times the measured."}, "notes": ["BoltzTraP2 interpolated the bands from 3718 irreducible k-points. The sums over the Fermi surface are at 300 K, without spin–orbit coupling. The plasma frequency is Drude's, unscreened. All electrons are taken to have one mean free path λ, which isn't calculated. Correlations that make electrons heavier are left out.", "The remaining notes are on the crystal's structure and ground state.", "Sm is calculated as trivalent, with its 4f electrons held in the core, so their moment and levels are left out. Its PAW file is pslibrary's, regenerated with an added f projector that was set by agreement with VASP."], "values": {"plasma_frequency_eV": 3.96, "rms_fermi_velocity_1e5_m_per_s": 6.48, "resistivity_times_mean_free_path_1e-16_ohm_m2": 21.8, "lowest_plasma_frequency_eV": 3.87, "highest_plasma_frequency_eV": 4.13, "resistivity_times_mean_free_path_along_best_axis_1e-16_ohm_m2": 20.4, "resistivity_times_mean_free_path_along_worst_axis_1e-16_ohm_m2": 22.7}, "structure": {"cell": {"a": 8.901, "c": 8.677}, "sites": [["Sm", "2b", 0, 0, 0.25], ["Sm", "2c", "1/3", "2/3", 0.25], ["Zn", "4f", "1/3", "2/3", 0.6025], ["Zn", "6g", 0.5, 0, 0], ["Zn", "12j", 0.3712, 0.0415, 0.25], ["Zn", "12k", 0.1624, 0.3248, 0.0189]], "relaxed_in": "r²SCAN", "starting_structure": "a calculated one from the Materials Project"}, "ground_state": {"method": "r²SCAN", "program": "our DFT code", "energy_above_hull_meV_per_atom": 0, "magnetic_order_without_4f_moments": "none"}, "notes_on_the_results": {"notes": ["The plasma frequency is 3.87 eV in the ab plane and 4.13 along c, with a root mean square of 3.96. On their own k-mesh, these sums have 0.22 states per eV and atom at the Fermi level.", "The resistivity times λ is 22.7 × 10⁻¹⁶ Ω m² in the ab plane and 20.4 along c, with a harmonic mean of 21.8."]}, "run_times": {"this_property": ["Our DFT code, r²SCAN single point with band energies, 16 runs (38 atoms, 5×5×5 k-mesh): from 37 s (bands at 50 k-points) to 9.1 min (bands at 1,239 k-points) on 16 vCPUs, summing to 58 min.", "BoltzTraP2, band interpolation and Boltzmann transport, 6 runs (38 atoms, 9 bands): from 4 s (24 irreducible k-points) to 18 s (1,360 irreducible k-points) on 4 vCPUs (Intel Xeon), summing to 42 s.", "BoltzTraP2, band interpolation and Boltzmann transport (38 atoms, 9 bands, 3,718 irreducible k-points): 87 s on 32 vCPUs (Intel Xeon).", "Together these used 16 vCPU-hours."]}}